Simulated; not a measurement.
{"formula": "BaAu2Ga5", "space_group": "Immm", "property": "Mössbauer parameters", "of": {"nucleus": "197Au"}, "method": {"name": "r²SCAN", "program": "dft", "known_error": "Those of linear gold(I) were 11 to 38% too small, and those of square-planar gold(III) up to 1.9 mm/s off, most of all where the measured one is near zero."}, "notes": ["Spin–orbit coupling is left out, which can move the gradients at and beside Au. In our tests it moved some heavy elements' by next to nothing, and Bi's in Bi₂Se₃ by over half.", "The line was fitted to shifts from −1.47 to +2.45 mm/s, so one outside that range may be further off."], "structure": {"cell": {"a": 4.443, "b": 7.266, "c": 10.323}, "sites": [["Ba", "2a", 0, 0, 0], ["Au", "4j", 0.5, 0, 0.2579], ["Ga", "2d", 0.5, 0, 0.5], ["Ga", "8l", 0, 0.1861, 0.361]], "relaxed_in": "r²SCAN", "starting_structure": "a guess, made by putting other elements into a known structure and scaling its cell"}, "values": {"sites": {"Au": {"isomer_shift_mm_per_s": null, "quadrupole_splitting_mm_per_s": 0.84, "Vzz_1e21_V_per_m2": 7.86, "asymmetry": 0.19, "Vzz_axis": "along a"}}}, "ground_state": {"method": "r²SCAN", "program": "dft", "energy_above_hull_meV_per_atom": 52, "magnetic_order": "none"}, "notes_on_the_results": {"notes": ["The parameters are for atoms at rest. Velocities are for the γ ray of 77.3 keV. The splitting has the sign of eQVzz, for the ground level's tabulated quadrupole moment Q of +547 mb (Stone, IAEA, INDC(NDS)-0833, 2021).", "At Au the isomer shift comes out as +3.89 mm/s.", "By Löwdin's projections in the DFT code, Au's d orbitals hold 9.54 electrons, and dxy + dx²−y² − (dxz + dyz)/2 − dz² is −0.02, with z along the axis of Vzz. These counts move charge from anions to cations, so they compare only between sites with like neighbours, and to about 0.03 electron. A positive imbalance makes Vzz more positive, but uneven p orbitals, which aren't counted, often outweigh it.", "The isomer shift is against a source in Pt, from the density at the nucleus by a straight line that is fitted to the measured shifts of 12 sites. It misses those by nearly a fifth of their range, so the shift isn't given as a value."]}, "run_times": {"this_property": ["r²SCAN single point with electric field gradients (8 atoms, 2,304 k-points): 42 s on 4 vCPUs (Intel Xeon).", "r²SCAN single point with electric field gradients on a coarser k-mesh as a check (8 atoms, 1,215 k-points): 36 s on 4 vCPUs (Intel Xeon).", "r²SCAN single point (8 atoms, 576 k-points): 43 s on 4 vCPUs (Intel Xeon).", "Together these used 8.1 vCPU-minutes."]}}